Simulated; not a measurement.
{"formula": "C15H10ClFO3S", "space_group": "P-1", "property": "Bader charges", "method": {"name": "r²SCAN+rVV10, with Bader's analysis of the density", "program": "our DFT code", "known_error": "In our tests on over 100 crystals, our DFT code's and VASP's mean charges of an element differed by 0.01 e in the median, and by about 0.3 e at most, in perchlorates, where our DFT code's match a calculation with all the electrons."}, "notes": ["Sites are numbered by element in the order of the structure's list, and are given only where an element's atoms differ by 0.05 e or more.", "A Bader charge is not an oxidation state: in a salt it's usually smaller, and in an alloy it also counts how the atoms share the space.", "Our own script averages the atoms' charges, and gives any maximum of the density on a bond between two like atoms of a non-metal or metalloid to those atoms.", "The remaining notes are on the crystal's structure and ground state.", "In a crystal of molecules, the gap in r²SCAN+rVV10 was typically 35 to 45% narrower than by G₀W₀ in our tests."], "structure": {"cell": {"a": 7.304, "b": 8.824, "c": 11.324, "alpha": 70.76, "beta": 79.05, "gamma": 69.35}, "sites": [["C", "2i", 0.0879, 0.3326, 0.3921], ["C", "2i", 0.1129, 0.3809, 0.2621], ["C", "2i", 0.1179, 0.1778, 0.9302], ["C", "2i", 0.1245, 0.1291, 0.8244], ["C", "2i", 0.1958, 0.3607, 0.4661], ["C", "2i", 0.2183, 0.0562, 0.0284], ["C", "2i", 0.2315, 0.9642, 0.8209], ["C", "2i", 0.2536, 0.4603, 0.2038], ["C", "2i", 0.3259, 0.8906, 0.0266], ["C", "2i", 0.3299, 0.9272, 0.2151], ["C", "2i", 0.3317, 0.4444, 0.4073], ["C", "2i", 0.3347, 0.8425, 0.9195], ["C", "2i", 0.3428, 0.9235, 0.3442], ["C", "2i", 0.3608, 0.4928, 0.2771], ["C", "2i", 0.3981, 0.8095, 0.1494], ["H", "2i", 0.0244, 0.3552, 0.209], ["H", "2i", 0.0375, 0.3046, 0.9357], ["H", "2i", 0.0446, 0.2182, 0.7454], ["H", "2i", 0.1737, 0.3202, 0.5673], ["H", "2i", 0.1948, 0.9611, 0.3901], ["H", "2i", 0.2805, 0.4952, 0.1024], ["H", "2i", 0.4147, 0.4708, 0.4631], ["H", "2i", 0.415, 1.0132, 0.3437], ["H", "2i", 0.4128, 0.7155, 0.914], ["H", "2i", 0.4248, 0.798, 0.3975], ["O", "2i", 0.2227, 0.0776, 0.1419], ["O", "2i", 0.3508, 0.418, 0.6964], ["O", "2i", 0.3645, 0.4582, 0.9024], ["S", "2i", 0.4639, 0.4013, 0.7941], ["Cl", "2i", 0.232, 0.9081, 0.6869], ["F", "2i", 0.0468, 0.7454, 0.5505]], "relaxed_in": "r²SCAN+rVV10", "starting_structure": "a measured one from the Crystallography Open Database"}, "values": {"mean_charges_e": {"C": 0.08, "H": 0.09, "O": -1.3, "S": 2.7, "Cl": -0.25, "F": -0.69}, "charges_of_unlike_sites_e": {"C1": 0.49, "C2": 0.03, "C3": 0.04, "C4": 0.03, "C5": 0.02, "C6": 0.44, "C7": 0.04, "C8": -0.02, "C9": 0.01, "C10": 0.5, "C11": 0.0, "C12": 0.04, "C13": 0.01, "C14": -0.21, "C15": -0.18, "H1": 0.11, "H2": 0.09, "H3": 0.07, "H4": 0.1, "H5": 0.08, "H6": 0.11, "H7": 0.09, "H8": 0.07, "H9": 0.12, "H10": 0.07, "O1": -1.15, "O2": -1.38, "O3": -1.38}, "mean_basin_volumes_Å3": {"C": 10.1, "H": 6.1, "O": 16.6, "S": 6.7, "Cl": 31.1, "F": 16.2}}, "ground_state": {"method": "r²SCAN+rVV10", "program": "our DFT code", "energy_above_hull_meV_per_atom": 278, "magnetic_order": "none"}, "run_times": {"this_property": ["Our DFT code, r²SCAN+rVV10 single point with Bader charges (62 atoms, 60 k-points): 39 s on 16 vCPUs (Intel Xeon)."]}}